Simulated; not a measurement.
{"formula": "LiSrAlF6", "space_group": "P-31c", "property": "the elastic constants, and the bulk, shear and Young's moduli", "method": {"name": "small strains, starting from the crystal as relaxed in vdW-DF3-opt2", "program": "VASP 6.6.1", "run_in": "vdW-DF3-opt2", "as_run": ["VASP strained the relaxed crystal, in vdW-DF3-opt2."], "in_general": "The cell is strained slightly along each independent direction, its atoms are relaxed, and the elastic constants are read from the stresses, in the ground state's own method and magnetic order. The moduli are Hill's means for a dense polycrystal at 0 K. They say how a perfect crystal gives at first, and nothing of when it yields or breaks. Our DFT code, VASP or ABINIT gives the forces and stresses, and our own scripts fit the constants to them. Outside our DFT code they also relax the atoms, and they correct VASP's stress for its cutoff."}, "notes": ["VASP strained the relaxed crystal, in vdW-DF3-opt2."], "values": {"bulk_modulus_in_GPa": 64, "shear_modulus_in_GPa": 32, "Young's_modulus_in_GPa": 83}, "structure": {"cell": {"a": 5.088, "c": 10.255}, "sites": [["Li", "2c", "1/3", "2/3", 0.25], ["Sr", "2b", 0, 0, 0], ["Al", "2d", "2/3", "1/3", 0.25], ["F", "12i", 0.028, 0.3858, 0.648]], "relaxed_in": "vdW-DF3-opt2", "starting_structure": "a calculated one from the Materials Project"}, "notes_on_the_results": {"notes": ["Elastic constants in GPa (atoms relaxed under strains of about 1%, x along a and y in the plane of a and b): C₁₁ = 106, C₁₂ = 38.8, C₁₃ = 47.6, C₃₃ = 99.7, C₄₄ = 45.2, C₁₅ = 20.1.", "A polycrystal, by Hill's mean: bulk modulus 64.4 GPa, shear modulus 32.1 GPa, Young's modulus 82.6 GPa, Poisson's ratio 0.29."]}, "run_times": {"this_calculation": ["The learned potential PET-OMat, finite-difference Hessian to precondition DFT's relaxation, 5 runs (18 atoms): 10 to 14 s each on 4 vCPUs (AMD EPYC), summing to 62 s.", "VASP, vdW-DF3-opt2 relaxation in a fixed cell for the elastic constants, 5 runs (18 atoms, 108 k-points): from 1.9 min (2 steps) to 3.8 min (3 steps) on 32 vCPUs, summing to 14 min.", "Together these used 7.6 vCPU-hours."]}}